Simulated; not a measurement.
{"formula": "Hf2TiZn6", "space_group": "P6/mmm", "property": "orbital make-up of the electronic states", "method": {"name": "r²SCAN, with Löwdin's projections of the states", "program": "our DFT code", "known_error": "In our tests on 61 crystals, our DFT code and VASP agreed within 0.05 eV on a centre and 1 point on a share nine times in ten, but another choice of orbitals often changes a share by 10 to 60% of itself, and typically moves a centre by 0.1 eV, or by 0.3 for an early metal's d and 0.7 for a metal's p."}, "notes": ["Our DFT code projects the states on free atoms' orbitals, made orthogonal by Löwdin's method, and our own script averages over energy, so counts and shares are approximate.", "A shell's centre is the mean energy of the middle 80% of its filled states, over all its element's atoms, and its marks are the means around their 10% and 90% points. Its count includes its share of the bonds, so a formally empty shell has one too.", "In our tests against measurement (in arXiv:1505.05245 and arXiv:2007.11150), r²SCAN put the d states of Zn and Cd 1.6 to 3.2 eV too high.", "Energies are from the Fermi level, and states are counted down to −17 eV. A shell may have gaps between its marks, so its centre is a mean and needn't be a level. Weight in a distant band can pull a mark far out, and the centre too.", "Densities of states are of both spins, and are converged to about 5%, except beside narrow peaks and in dips. Those at the Fermi level are averaged over about 0.1 eV, so beside a steep edge they take in its tail.", "The rest of the states lies in shells that aren't named, such as most elements' outer s, or in no orbital, as between the atoms. Most metals' empty p shells aren't projected on, so their neighbours' counts and shares take in part of that weight.", "These states are calculated without spin–orbit coupling, which would split Hf 5d.", "The remaining notes are on the crystal's structure and ground state.", "r²SCAN can give a metal moments that are too large, or that the real one lacks, and can choose the wrong order."], "caution": "The crystal's structure or ground state is in some doubt; see the notes after the results.", "structure": {"cell": {"a": 7.381, "c": 3.06}, "sites": [["Hf", "2c", "1/3", "2/3", 0], ["Ti", "1a", 0, 0, 0], ["Zn", "6k", 0.3303, 0, 0.5]], "relaxed_in": "r²SCAN", "starting_structure": "a calculated one from the Alexandria database"}, "values": {"filled_shells": {"Hf 5d": {"electrons_per_atom": 3.7, "centre_eV": -2.04, "lower_mark_eV": -6.1, "upper_mark_eV": -0.2}, "Ti 3d": {"electrons_per_atom": 3.2, "centre_eV": -1.32, "lower_mark_eV": -4.5, "upper_mark_eV": -0.2}, "Zn 3d": {"electrons_per_atom": 9.9, "centre_eV": -7.35, "lower_mark_eV": -7.9, "upper_mark_eV": -6.8}}, "states_at_the_fermi_level_per_eV_per_atom": 0.64, "mean_states_per_eV_per_atom_in_ranges_from_the_fermi_level": {"−1.5 to 0 eV": 0.64, "−0.3 to 0 eV": 0.69, "0 to 0.3 eV": 0.55, "0 to 1.5 eV": 0.51}, "shares_at_the_fermi_level_percent": {"Hf 5d": 50, "Ti 3d": 27, "Zn 3d": 2, "the rest": 20}, "states_at_the_fermi_level_per_eV_per_atom_of_its_element": {"Hf 5d": 1.45, "Ti 3d": 1.57, "Zn 3d": 0.024}}, "ground_state": {"method": "r²SCAN", "program": "our DFT code", "energy_above_hull_meV_per_atom": 40, "magnetic_order": "antiferromagnetic", "kind_of_order_is_decided_in_this_method": false}, "notes_on_the_results": {"notes": ["Within 1.5 eV of the Fermi level the density of states, per eV and atom and averaged over about 0.1 eV, is highest (0.79) at the upper end of that range. Within 1.5 eV of the Fermi level it is lowest (0.34) at +0.85 eV.", "The remaining notes are on the crystal's structure and ground state.", "The magnetic order is undecided, since the lowest states are too close to rank with confidence."]}, "run_times": {"this_property": ["Our DFT code, r²SCAN single point with density of states (36 atoms, 180 k-points, 567-point k-mesh for the density of states, spin-polarised): 7.0 min on 16 vCPUs (AMD EPYC)."]}}